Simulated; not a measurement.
{"formula": "SrSnWO6", "space_group": "P-31c", "property": "relaxed structure and formation energy", "method": {"name": "r²SCAN", "program": "dft", "known_error": "On oxides and halides in our tests, it missed measured formation enthalpies by 0.07 eV per atom and volumes by 1% on average. Its competing phases and elements may have used any of our builds. Put on one zero, their energies agreed within 0.13 meV per atom in nine of ten, but about one magnetic run in fifty ended in another state."}, "notes": ["A learned potential took the relaxation's first steps, and DFT finished it. No distortion of lower symmetry was looked for, except any that an order of spins or orbitals brings, so the crystal may be unstable against one.", "The values with spin–orbit coupling rest on a further run, with no atom moved. All the others leave it out.", "The hull is built from a list of measured and predicted phases of these elements, in the same method. Most of those were relaxed by a learned potential and then loosely by DFT, which in a few left the potential's cell as it was.", "In our tests the cohesive energies of 22 transition metals missed by 0.4 eV per atom on average, and a compound carries its elements' errors in proportion.", "Our list of phases has no other structure of this formula, so none was compared.", "In a wide-gap oxide of Ti, V, Nb, Ta, Mo or W, the gap in r²SCAN is typically 0 to 15% below the measured edge of absorption, by our tests."], "values": {"formation_energy_eV_per_atom": -2.422, "energy_above_hull_meV_per_atom": 128, "cohesive_energy_eV_per_atom": 5.76, "band_gap_eV": 3.09, "gap_is_direct": false, "least_direct_gap_eV": 3.18, "density_g_per_cm3": 6.19, "volume_Å3_per_atom": 14.49, "magnetic_order": "none", "formation_energy_with_spin_orbit_eV_per_atom": -2.414, "band_gap_with_spin_orbit_eV": 3.06, "least_direct_gap_with_spin_orbit_eV": 3.14, "dimensions_of_bonding": 3, "is_polar": false, "nearest_neighbours_Å": {"W–O": 1.93, "Sn–O": 2.06, "Sr–O": 2.56}, "neighbours": {"Sr": "6 O at 2.56 Å [SrO₆ octahedron]", "Sn": "6 O at 2.06 Å [SnO₆ octahedron, angles 76 to 97°]", "W": "6 O at 1.93 Å [WO₆ octahedron, angles 82 to 97°]", "O": "1 W at 1.93 Å, 1 Sn at 2.06 Å (W–O–Sn 101°) and 1 Sr at 2.56 Å"}, "shortest_distances_of_other_pairs_Å": {"Sn–W": 3.08}, "lowest_mixture_of_other_formulas": [{"formula": "SrWO4", "space_group": "I4_1/a", "share_of_atoms": 0.667, "formation_energy_eV_per_atom": -2.89, "structure_is_from": "the Materials Project"}, {"formula": "SnO2", "space_group": "P4_2/mnm", "share_of_atoms": 0.333, "formation_energy_eV_per_atom": -1.869, "structure_is_from": "the Materials Project"}], "energy_above_that_mixture_meV_per_atom": 128}, "structure": {"cell": {"a": 5.341, "c": 10.559}, "sites": [["Sr", "2b", 0, 0, 0], ["Sn", "2c", "1/3", "2/3", 0.25], ["W", "2d", "2/3", "1/3", 0.25], ["O", "12i", 0.0185, 0.3915, 0.6463]], "relaxed_in": "r²SCAN", "before_relaxation": {"source": "a calculated one from the Alexandria database", "space_group": "P-31c", "cell": {"a": 5.419, "c": 10.713}, "sites": [["Sr", "2b", 0, 0, 0], ["Sn", "2c", "1/3", "2/3", 0.25], ["W", "2d", "2/3", "1/3", 0.25], ["O", "12i", 0.0179, 0.3883, 0.6463]]}}, "notes_on_the_results": {"notes": ["Through its 6 O, Sr shares corners with 6 Sn and 6 W. Through its 6 O, Sn shares edges with 3 W, and corners with 6 Sr. Through its 6 O, W shares edges with 3 Sn, and corners with 6 Sr.", "The formation energy is relative to fcc Sr (ferromagnetic in r²SCAN, unlike the real metal; the moments lower that metal by about 8 meV per Sr atom), grey Sn, bcc W and O₂ molecules.", "No moments survive from a start with parallel spins.", "The band gap is indirect, from a point near k = (0.65, −0.31, 0.49) to Γ. The least direct gap lies at Γ. Here k is in the reciprocal axes of the conventional cell."]}, "run_times": {"relaxation_and_ground_state": ["The learned potential PET-MAD, first guess at the structure, which DFT may not use (18 atoms): 13 s on 4 vCPUs (AMD EPYC).", "r²SCAN single point, 3 runs (18 atoms): from 8 s (32 k-points) to 27 s (48 k-points, spin-polarised) on 4 vCPUs, summing to 49 s.", "r²SCAN relaxation (18 atoms, 48 k-points, 6 steps): 17 s on 4 vCPUs (AMD EPYC).", "r²SCAN single point with band energies, 2 runs (18 atoms, 48 k-points): 14 s (bands at 15 k-points) and 15 s (bands at 36 k-points) on 4 vCPUs.", "r²SCAN+SOC single point with band energies (18 atoms, 32 k-points, bands at 10 k-points): 10 s on 16 vCPUs (AMD EPYC).", "Together these used 9.9 vCPU-minutes."]}}